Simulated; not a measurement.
{"formula": "YbCr2Si2", "space_group": "I4/mmm", "property": "electric field gradients and quadrupole couplings", "method": {"name": "r²SCAN", "program": "dft", "known_error": "In our tests on 74 crystals, none a known magnet or with a U, 83 quadrupole couplings lay typically 10% from the measured ones, but small ones can be far off, and in four salts with nearly degenerate d orbitals Fe's Mössbauer splittings were mostly 1.6 to 3 times too large."}, "notes": ["The gradients are for atoms at rest. Vzz is the tensor's principal value of largest size. A coupling is the size of eQVzz/h, for the isotope's tabulated quadrupole moment Q (Stone, IAEA, INDC(NDS)-0833, 2021).", "Spin–orbit coupling is left out, which can move the gradients at and beside Yb. In our tests it moved some heavy elements' by next to nothing, and Bi's in Bi₂Se₃ by over half.", "The remaining notes are on the crystal's structure and ground state.", "r²SCAN binds trivalent Yb too weakly, by about 0.6 eV for each Yb atom beyond its usual error, and divalent YbCl₂ by 0.4, in our tests against measurement. It also puts Yb's filled 4f levels too high, which narrows the gap of a compound of divalent Yb or closes it.", "r²SCAN can give a metal moments that are too large, or that the real one lacks, and can choose the wrong order.", "r²SCAN's large moments on Cr made several metals' volumes over 5% too large in our tests."], "caution": "Some of these results are doubtful; see the notes after them.", "structure": {"cell": {"a": 3.955, "c": 10.826}, "sites": [["Yb", "2a", 0, 0, 0], ["Cr", "4d", 0, 0.5, 0.25], ["Si", "4e", 0, 0, 0.3908]], "relaxed_in": "r²SCAN", "starting_structure": "a calculated one from the Materials Project"}, "values": {"sites": {"Yb": {"Vzz_1e21_V_per_m2": null}, "Cr": {"Vzz_1e21_V_per_m2": 1.28, "asymmetry": 0.0, "Vzz_axis": "along c", "isotope": "53Cr", "quadrupole_coupling_size_MHz": 4.66, "highest_NQR_line_MHz": 2.33}, "Si": {"Vzz_1e21_V_per_m2": 1.61, "asymmetry": 0.06}}}, "ground_state": {"method": "r²SCAN", "program": "dft", "energy_above_hull_meV_per_atom": 0, "magnetic_order": "ferrimagnetic"}, "notes_on_the_results": {"notes": ["In 10²¹ V/m², Vzz comes out as −4.13 (asymmetry 0.00) at Yb. That isn't given as a value, since the f shell may be partly filled, and this calculation can't be relied on for which of its orbitals are filled.", "By Löwdin's projections, Cr's d orbitals hold 5.02 electrons, and dxy + dx²−y² − (dxz + dyz)/2 − dz² is +0.07, with z along the axis of Vzz. These counts move charge from anions to cations, so they compare only between sites with like neighbours, and to about 0.03 electron. A positive imbalance makes Vzz more positive, but uneven p orbitals, which aren't counted, often outweigh it.", "At Si, a coarser mesh of k-points may change the gradient by up to a quarter, or by 0.04 × 10²¹ V/m² where it is small.", "The gradients are those of the magnetic state, whose order, uneven filling of the orbitals or slight distortion can give a site a gradient or an asymmetry that the structure's symmetry forbids. Where it makes a site's atoms differ, the largest is given. Vzz runs from +1.14 to +1.28 at Cr. An NQR line leaves out the hyperfine field of that order, which would split it.", "The remaining notes are on the crystal's structure and ground state.", "Spin–orbit coupling takes the ground state's density of states at the Fermi level from 0.98 to 1.57 per eV per atom. So large a change may come from a sharp peak, and is then unreliable."]}, "run_times": {"this_property": ["r²SCAN single point with electric field gradients (5 atoms, 4,500 k-points, spin-polarised): 83 s on 16 vCPUs (AMD EPYC).", "r²SCAN single point with electric field gradients (5 atoms, 2,048 k-points, spin-polarised): 2.8 min on 4 vCPUs (AMD EPYC).", "r²SCAN single point (5 atoms, 972 k-points, spin-polarised): 81 s on 4 vCPUs (AMD EPYC).", "Together these used 39 vCPU-minutes."]}}